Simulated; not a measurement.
{"formula": "MgRhIn", "space_group": "P4_2/mmc", "property": "optical response and colour of a metal", "method": {"name": "r²SCAN", "program": "dft", "known_error": "In our tests on 21 metals, its reflectance near 633 nm missed the measured one by 4 percentage points in the median, but by 19 to 28 in copper, TiN and AuAl₂, and in an earlier test by 38 in VN."}, "notes": ["The spectrum is that of independent particles, without local fields or spin–orbit coupling. The free electrons' damping isn't calculated, but taken as 0.1 eV. The transitions between bands are smeared by 0.1 eV, and their lifetimes, which would smooth peaks and dips, are left out.", "A reflectance is a flat surface's at normal incidence, and the colour is that of its mirror reflection in daylight. They and ε are means over polarisations. The film is free-standing and has that mean ε, and the sunlight is AM1.5G. The sphere is far smaller than the wavelength, and a value for a range is a mean over photon energy.", "The lowest plasmon is taken as the first energy at which ε₁ rises through zero with an ε₂ under 2, or under 5 if that zero is sharp. The strongest peak of energy loss can lie far higher. Over 8 eV ε₁ often grazes zero, so the plasmon can be many eV wide, and another zero could have counted. Its energy hasn't been tested against measurement."], "structure": {"cell": {"a": 4.515, "c": 5.952}, "sites": [["Mg", "2c", 0, 0.5, 0], ["Rh", "2e", 0, 0, 0.25], ["In", "2d", 0, 0.5, 0.5]], "relaxed_in": "r²SCAN", "starting_structure": "a calculated one from the Alexandria database"}, "values": {"unscreened_plasma_energy_of_free_electrons_eV": 6.05, "least_unscreened_plasma_energy_over_polarisations_eV": 4.33, "polarisation_of_plasmon_and_onset": "across c", "lowest_plasmon_eV": 12.45, "interband_onset_eV": null, "reflectance_percent": {"450 nm": 36, "550 nm": 45, "633 nm": 56, "650 nm": 58}, "permittivity_at_633_nm": {"ε1": -3.4, "ε2": 7.7}, "interband_ε2": {"0.5 eV": 15, "0.75 eV": 4.1, "1 eV": 3.5, "1.25 eV": 6.7, "1.5 eV": 8.6, "2 eV": 7.2, "3 eV": 6.6, "5 eV": 5.4}, "plasmonic_quality_−ε1/ε2_at_633_nm": 0.45, "colour_CIELAB": {"L*": 73, "a*": 5, "b*": 12, "C*": 13}, "sunlight_absorbed_by_an_opaque_piece_percent": 39, "daylight_through_a_10_nm_film_percent": 52, "width_of_hyperbolic_range_eV": 0.0, "absorption_of_a_small_sphere_in_water_um2_per_um3": {"400 to 700 nm": 31, "700 to 1350 nm": 6.8}, "mean_interband_ε2_from_800_to_2500_nm": 6.2}, "ground_state": {"method": "r²SCAN", "program": "dft", "energy_above_hull_meV_per_atom": 0, "magnetic_order": "none"}, "notes_on_the_results": {"notes": ["The free electrons' plasma energy is 6.05 eV (6.7 across c and 4.3 along c). The plasmon is given for light polarised across c, where the crystal conducts best. That polarisation's ε₁ first rises through zero at 2.99 eV, but with an ε₂ of 4.9 that is too damped to count as a plasmon. With such a loss a zero counts only if its width is under a fifth of its energy, and this one's width is 1.86 eV. The lowest zero that is sharp, or has little loss, is the plasmon at 12.45 eV.", "Up to 8 eV, the mean ε₂ of the transitions between bands has local peaks of 8.8 at 1.6 eV and 11 at 3.8 eV. For light polarised across c, the ε₂ of the transitions between bands is already over 1 at 0.3 eV, the lowest energy that is looked at, so no onset is given. A clear window, in which it stays under 1 just above the plasmon, is looked for only where the plasmon lies under 5 eV.", "At 633 nm, by axis, ε is −5.8 + 5.7i across c and 1.4 + 12i along c. Depending on the polarisation, it reflects 62% across c and 43% along c, a contrast of 19 points.", "Between 0.5 and 5 eV, a small sphere of it in water absorbs with its most prominent peak at 2.76 eV, where its cross-section for each volume is 36 μm² per μm³ and ε is −1.3 + 5.3i for the polarisation that absorbs most. By 5 eV that cross-section has risen further, to 79. The sphere's plasmon needs ε₁ near −3.5 and a small ε₂.", "From 1.07 eV to 2.99 eV, ε₁ is negative for one polarisation and positive for another, and that is the widest of several such stretches. But to count as hyperbolic it has to be larger in size than ε₂ in both, and no such range is 0.05 eV wide. Within that stretch it comes nearest at 2.36 eV, where ε is −3.1 + 5.7i across c and 3.7 + 6.7i along c."]}, "run_times": {"this_property": ["r²SCAN single point with independent-particle optics (6 atoms, 490 k-points, 245-point k-mesh for the optics, 88 bands, k·p interpolation between the k-points): 45 s on 4 vCPUs (AMD EPYC)."]}}